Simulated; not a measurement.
{"formula": "Al4SiO8", "space_group": "C2/m", "property": "point defect", "of": {"defect": "Si on Al's site", "site": ["Al", "4i", 0.4611, 0, 0.2804]}, "method": {"name": "r²SCAN supercell at one k-point, searched from several starting structures in PBEsol, corrected for its size, and set against HSE06's band edges", "program": "VASP 6.6.1, with our DFT code for the band edges and the permittivity, and pydefect 0.10.1 for the correction"}, "notes": ["The remaining notes are on the crystal's structure and ground state.", "The gap in r²SCAN is typically 20 to 30% too narrow, by our tests."], "caution": "Some of these results are doubtful; see the notes after them.", "values": {"host_band_gap_eV": 6.63, "stable_charges": null, "transition_levels": [{"charges": "+1/0", "above_valence_band_eV": null, "below_conduction_band_eV": null}, {"charges": "0/-1", "above_valence_band_eV": null, "below_conduction_band_eV": null}], "formation_energy_with_fermi_level_at_valence_band_top_eV": {"+1": -3.41, "0": null, "-1": 7.22}, "formation_energy_with_fermi_level_in_mid_gap_eV": -0.09, "growth_for_these_energies": {"favours_the_defect": "most", "chemical_potentials_from_elements_at_0_K_eV": {"Si": 0.0, "Al": -1.44}, "in_equilibrium_with": ["the phases into which the crystal would decompose, in its place", "elemental Si", "solid Al₂O₃ from the Materials Project", "solid Al₂SiO₅ from the Materials Project"]}, "opposite_growth": {"chemical_potentials_from_elements_at_0_K_eV": {"Si": -6.91, "Al": -6.62}, "in_equilibrium_with": ["the phases into which the crystal would decompose, in its place", "O₂ gas at 1000 K and 1 bar", "solid Al₂O₃ from the Materials Project", "solid Al₂SiO₅ from the Materials Project"], "adds_to_formation_energy_eV": 1.73}, "unpaired_electrons": {"+1": 0, "0": 1, "-1": 0}}, "structure": {"cell": {"a": 11.779, "b": 2.854, "c": 9.036, "beta": 125.56}, "sites": [["Al", "4i", 0.2415, 0, 0.6399], ["Al", "4i", 0.4611, 0, 0.2804], ["Si", "2a", 0, 0, 0], ["O", "4i", 0.1116, 0, 0.6974], ["O", "4i", 0.1577, 0, 0.2116], ["O", "4i", 0.3558, 0, 0.5391], ["O", "4i", 0.4427, 0, 0.0728]], "relaxed_in": "r²SCAN", "starting_structure": "a calculated one from the Open Quantum Materials Database"}, "ground_state": {"method": "r²SCAN", "program": "our DFT code", "energy_above_hull_meV_per_atom": 61, "magnetic_order": "none"}, "notes_on_the_results": {"notes": ["Charges from +1 to −1 were calculated, in a supercell of 104 atoms whose images lie 10.7 Å apart. There, at one mean-value k-point, away from Γ, VASP relaxed 13 defect structures with PBEsol, and then, with r²SCAN, the best at each charge that the defect held. A relaxation stops, often at its first step in the second functional, once it is predicted to gain under 4 meV more in the first or 8 meV in the second, and that gain is counted. One that runs out of steps may have up to 50 meV left. The size correction (after Kumagai and Oba) uses a static permittivity of 7.1 to 10.0 by axis. Of two sites it is on the one that is lowest at a charge of +1, by 0.48 eV in PBEsol. Its other charges were started only there, and on another site its levels may differ.", "Aligned by the mean electrostatic potential, HSE06's valence-band top lies 0.94 eV below r²SCAN's, and its conduction-band bottom 0.15 eV above r²SCAN's, whose gap is 5.54 eV with the supercell's settings. Unless it is said below, a deep level stays put while those edges move, so its depth changes by that edge's shift.", "At a charge of +1, it has 4 O at 1.64 to 1.67 Å, where Al had 4 O at 1.74 to 1.80 Å. At a charge of −1, it has 3 O at 1.76 to 1.80 Å, where Al had 4 O at 1.74 to 1.80 Å (of which 1 O is now 3.36 Å away), and lies 1.4 Å off the site. At a charge of 0 the defect has the localised electron. 25% of its orbital is on one Si, with 42% in all on three O and 7% on one Al nearby. The Si's 4 bonds to O, of 1.64 to 1.67 Å, lengthen by between 0.06 and 0.09 Å. The Si moves 0.23 Å relative to those neighbours.", "These energies put the crystal 61 meV per atom above its competing phases of other formulas, so it is taken as level with them, which narrows the chemical potentials' range or fixes them.", "The following capture's numbers are only for information, and aren't settled, since the energy of one of its two charges isn't. At a charge of 0 the defect can capture a hole from the valence-band top, which frees 5.27 eV. The atoms then move, by 2.4 amu^½ Å in mass-weighted distance, and give 2.83 eV to phonons, so the emission peaks at 2.44 eV. Of that relaxation, 0.44 eV is the correction for the cell's size, mostly for the ions' polarisation beyond it. The motion and its forces are only those within the cell. By the forces that set off that motion, the phonons' mean energy is 84 meV, and so the Huang–Rhys factor is 34. That makes the band 1.14 eV wide at half its height in the cold, and 1.19 eV at 300 K. The two states' parabolas cross 0.53 eV up, which is the classical barrier to capture without light. Any error in HSE06's gap passes into these energies.", "At a charge of 0 the electron is loosely trapped. In our tests such ones came out up to 1.1 eV deeper than in HSE06, so that charge's energy and levels aren't settled.", "These numbers aren't settled, and are only for information. The charges that came out stable are +1, 0 and −1. With the Fermi level at the valence-band top, the formation energy came out at 1.86 eV at a charge of 0. A localised carrier's energy is from an orbital of the distorted cell without it, and moves with its band edge from r²SCAN to HSE06. Counted from the valence-band top, the runs put the level (+1/0) at 5.27 eV and the level (0/−1) at 5.36 eV.", "O₂ is taken as no richer than at 1000 K and 1 bar, and all else is at 0 K. With the Fermi level less than 3.41 eV above the valence-band top its energy is below zero, so it would form until it had pushed the Fermi level back. No growth is in equilibrium with so unstable a crystal. Its own atoms' chemical potentials are on average 0.06 eV higher than those that are used, and one element's may be many times that, which would shift the formation energies, but not the levels.", "Only the nearest neighbours are listed, so longer bonds may be left out. HSE06 often makes so wide a gap too narrow, by a few tenths of an eV or, in the widest, by over 2 eV, so levels may lie further from one edge or both than is given, and one just inside the true gap may be missed. The edges' error also passes into the formation energies of charged states, and of those with a shallow or localised carrier."], "on_the_method": {"known_error": "This sort of defect wasn't checked systematically, but donors' levels deeper than 0.1 eV were 0.4 eV from measured ones on average, and anion vacancies' 0.6 eV; formation energies were 0.5 eV off for Schottky and Frenkel pairs, nearly all in halides, and a like calculation of neutral oxygen vacancies was 0.8 eV off."}}, "run_times": {"this_property": ["Our DFT code, r²SCAN single point (13 atoms, 80 k-points): 5 s on 4 vCPUs (Intel Xeon 6975P-C).", "Our DFT code, HSE06 single point with band energies (13 atoms, 48 k-points, bands at 1 k-point): 3.9 min on 16 vCPUs (AMD EPYC).", "Our DFT code, r²SCAN single point with band energies (13 atoms, 144 k-points, bands at 4 k-points): 7 s on 4 vCPUs (AMD EPYC).", "Our DFT code, r²SCAN DFPT Γ-point phonons, permittivity and Born charges with their ground state (13 atoms, 80 k-points, further k-points of its own for the field's response): 16 s on 16 vCPUs (AMD EPYC).", "pydefect, finite-size charge corrections, 16 runs: 2 to 3 s each on 4 vCPUs, summing to 37 s.", "Its runs, timed or not, include those on the perfect crystal, and any on an element, but not those behind its hull of competing phases."]}}